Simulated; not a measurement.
{"formula": "KRhF4", "space_group": "C2/c", "property": "relaxed structure and formation energy", "method": {"name": "r²SCAN", "program": "dft", "known_error": "On oxides and halides in our tests, it missed measured formation enthalpies by 0.07 eV per atom and volumes by 1% on average. Its competing phases and elements may have used any of our builds. Put on one zero, their energies agreed within 0.13 meV per atom in nine of ten, but about one magnetic run in fifty ended in another state."}, "notes": ["A learned potential took the relaxation's first steps, and DFT finished it. No distortion of lower symmetry was looked for, except any that an order of spins or orbitals brings, so the crystal may be unstable against one.", "The hull is built from a list of measured and predicted phases of these elements, in the same method. Most of those were relaxed by a learned potential and then loosely by DFT, which in a few left the potential's cell as it was.", "In our tests the cohesive energies of 22 transition metals missed by 0.4 eV per atom on average, and a compound carries its elements' errors in proportion.", "A label such as F1 counts that element's sites, in the structure's order.", "The formation energy is relative to bcc K, fcc Rh and F₂ molecules.", "In our tests on compounds of Rh, Ir, Pd, Pt or Au with oxygen or a halogen, the gap in r²SCAN was typically 30 to 50% narrower than HSE06's, which may itself be too wide."], "values": {"formation_energy_eV_per_atom": -2.266, "energy_above_hull_meV_per_atom": 10, "cohesive_energy_eV_per_atom": 3.9, "band_gap_eV": 1.43, "gap_is_direct": true, "least_direct_gap_eV": 1.43, "density_g_per_cm3": 4.26, "volume_Å3_per_atom": 14.17, "magnetic_order": "none", "dimensions_of_bonding": 3, "is_polar": false, "nearest_neighbours_Å": {"Rh–F": 1.96, "K–F": 2.6}, "neighbours": {"K": "10 F at 2.60 to 3.18 Å [2 more F at 3.60 Å]", "Rh": "6 F (2 at 1.96, 2 at 1.99 and 2 at 2.00 Å) [RhF₆ octahedron, angles 82 to 98°]", "F1": "1 Rh at 1.96 Å and 4 K at 2.60 to 3.18 Å", "F2": "2 Rh at 1.99 and 2.00 Å (132° apart) and 1 K at 2.91 Å"}, "shortest_distances_of_other_pairs_Å": {"K–K": 3.54, "Rh–Rh": 3.64}, "lowest_mixture_of_other_formulas": [{"formula": "K5Rh3F14", "space_group": "P4/mnc", "share_of_atoms": 0.733, "formation_energy_eV_per_atom": -2.445, "structure_is_by_analogy": true}, {"formula": "RhF3", "space_group": "R-3c", "share_of_atoms": 0.267, "formation_energy_eV_per_atom": -1.811, "structure_is_from": "the Materials Project"}], "energy_above_that_mixture_meV_per_atom": 10}, "structure": {"cell": {"a": 13.917, "b": 5.138, "c": 5.147, "beta": 112.49}, "sites": [["K", "4e", 0, 0.2373, 0.25], ["Rh", "4c", 0.25, 0.25, 0], ["F", "8f", 0.1013, 0.3254, 0.8891], ["F", "8f", 0.2082, 0.0844, 0.6239]], "relaxed_in": "r²SCAN", "before_relaxation": {"source": "a calculated one from the Open Quantum Materials Database", "space_group": "C2/c", "cell": {"a": 13.292, "b": 4.82, "c": 5.281, "beta": 110.15}, "sites": [["K", "4e", 0, 0.206, 0.25], ["Rh", "4c", 0.25, 0.25, 0], ["F", "8f", 0.0967, 0.336, 0.9157], ["F", "8f", 0.2015, 0.1012, 0.6246]]}}, "notes_on_the_results": {"notes": ["Through its 6 F, Rh shares corners with 4 Rh (Rh–F–Rh 132°). That count leaves out K.", "Another structure of this formula, one from Alexandria in space group P2_1/c, lies 4 meV per atom below the crystal, which counts as a tie, and has nearly the same volume.", "No moments survive from a start with parallel spins.", "The band gap is direct, at the zone-boundary point k = (1, 0, 0). Here k is in the reciprocal axes of the conventional cell."]}, "run_times": {"relaxation_and_ground_state": ["The learned potential PET-MAD, first guess at the structure, which DFT may not use (12 atoms): 20 s on 4 vCPUs (AMD EPYC).", "r²SCAN single point, 2 runs (12 atoms): 7 s (60 k-points, spin-polarised) and 13 s (200 k-points) on 4 vCPUs (AMD EPYC).", "r²SCAN relaxation, 2 runs (12 atoms, 60 k-points): 9 s (2 steps) and 17 s (9 steps) on 4 vCPUs (AMD EPYC).", "r²SCAN single point with band energies (12 atoms, 60 k-points, bands at 114 k-points): 6 s on 16 vCPUs (AMD EPYC).", "r²SCAN single point with band energies (12 atoms, 60 k-points, bands at 44 k-points): 10 s on 4 vCPUs (AMD EPYC).", "Together these used 6.7 vCPU-minutes."]}}